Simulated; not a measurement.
{"formula": "YRhPdGe2", "space_group": "I-4m2", "property": "relaxed structure and formation energy", "method": {"name": "r²SCAN", "program": "dft", "known_error": "On alloys and other crystals with few anions or none in our tests, it missed measured formation enthalpies by 0.05 eV per atom and volumes by 1.5% on average. Its competing phases and elements may have used any of our builds. Put on one zero, their energies agreed within 0.13 meV per atom in nine of ten, but about one magnetic run in fifty ended in another state."}, "notes": ["A learned potential took the relaxation's first steps, and DFT finished it. No distortion of lower symmetry was looked for, except any that an order of spins or orbitals brings, so the crystal may be unstable against one.", "The hull is built from a list of measured and predicted phases of these elements, in the same method. Most of those were relaxed by a learned potential and then loosely by DFT, which in a few left the potential's cell as it was.", "In our tests the cohesive energies of 22 transition metals missed by 0.4 eV per atom on average, and a compound carries its elements' errors in proportion.", "The states at the Fermi level are averaged over about 0.1 eV."], "structure": {"cell": {"a": 4.138, "c": 10.345}, "sites": [["Y", "2a", 0, 0, 0], ["Rh", "2c", 0, 0.5, 0.25], ["Pd", "2d", 0, 0.5, 0.75], ["Ge", "4e", 0, 0, 0.3816]], "relaxed_in": "r²SCAN", "before_relaxation": {"source": "a calculated one from the Open Quantum Materials Database", "space_group": "I-4m2", "cell": {"a": 4.167, "c": 10.446}, "sites": [["Y", "2a", 0, 0, 0], ["Rh", "2c", 0, 0.5, 0.25], ["Pd", "2d", 0, 0.5, 0.75], ["Ge", "4e", 0, 0, 0.382]]}}, "values": {"formation_energy_eV_per_atom": -0.857, "energy_above_hull_meV_per_atom": 39, "cohesive_energy_eV_per_atom": 5.14, "band_gap_eV": 0.0, "states_at_fermi_level_per_eV_per_atom": 0.56, "unenhanced_sommerfeld_coefficient_mJ_per_K2_per_mol_of_atoms": 1.33, "density_g_per_cm3": 8.32, "volume_Å3_per_atom": 17.71, "magnetic_order": "none", "dimensions_of_bonding": 3, "is_polar": false, "nearest_neighbours_Å": {"Ge–Ge": 2.45, "Pd–Ge": 2.48, "Rh–Ge": 2.48, "Y–Ge": 3.17}, "neighbours": {"Y": "8 Ge at 3.17 Å, 4 Rh at 3.31 Å and 4 Pd at 3.31 Å", "Rh": "4 Ge at 2.48 Å, 4 Pd at 2.93 Å and 4 Y at 3.31 Å", "Pd": "4 Ge at 2.48 Å, 4 Rh at 2.93 Å and 4 Y at 3.31 Å", "Ge": "1 Ge at 2.45 Å, 2 Rh at 2.48 Å, 2 Pd at 2.48 Å and 4 Y at 3.17 Å"}, "lowest_mixture_of_other_formulas": [{"formula": "YPd2Ge2", "space_group": "I4/mmm", "share_of_atoms": 0.5, "formation_energy_eV_per_atom": -0.837, "structure_is_by_analogy": true}, {"formula": "YRh2Ge2", "space_group": "I4/mmm", "share_of_atoms": 0.5, "formation_energy_eV_per_atom": -0.955, "structure_is_from": "the Materials Project"}], "energy_above_that_mixture_meV_per_atom": 39}, "notes_on_the_results": {"notes": ["The formation energy is relative to hcp Y (ferromagnetic in r²SCAN, unlike the real metal; the moments lower that metal by about 40 meV per Y atom), fcc Rh, fcc Pd (ferromagnetic in r²SCAN, unlike the real metal; the moments lower that metal by about 10 meV per Pd atom) and diamond Ge.", "Another structure of this formula, one built by analogy with a form of LaRhPdGe₂, in space group P4/nmm, lies 14 meV per atom below the crystal. That structure has a formation energy of −0.872 eV per atom and 17.9 Å³ per atom, and is listed with 10 atoms in its primitive cell. On its own mesh of k-points, that structure's gap is zero in r²SCAN.", "No lower state came from starting with parallel or opposed spins."]}, "run_times": {"relaxation_and_ground_state": ["The learned potential PET-MAD, first guess at the structure, which DFT may not use (5 atoms): 8 s on 4 vCPUs (AMD EPYC).", "r²SCAN single point, 10 runs: from 8 s (5 atoms, 400 k-points, light settings) to 39 s (10 atoms, 200 k-points, spin-polarised, light settings) on 4 vCPUs (Intel Xeon), summing to 2.8 min.", "r²SCAN single point (10 atoms, 288 k-points, spin-polarised, light settings): 25 s on 16 vCPUs (Intel Xeon).", "r²SCAN relaxation, 2 runs (5 atoms): 18 s (512 k-points, 5 steps) and 28 s (972 k-points, 6 steps) on 4 vCPUs (Intel Xeon).", "r²SCAN single point with band energies (5 atoms, 512 k-points, bands at 210 k-points): 25 s on 4 vCPUs (Intel Xeon).", "Together these used 23 vCPU-minutes."]}}